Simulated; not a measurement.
{"material": "amorphous Ga₀.₉In₀.₁O₁.₅ on 4H-SiC", "family": "amorphous insulators on GaN and silicon carbide", "design": {"channel": "4H-SiC", "host": "Ga", "guest": "In", "share": 0.1, "nitrogen": 0}, "what": "one periodic stack of amorphous Ga₀.₉In₀.₁O₁.₅ and 4H-SiC(0001), with two interfaces", "formula": "Ga41In5C120H24O81Si120", "method": "Quenched from the melt with the learned potential PET-MAD, and partly relaxed in r²SCAN with the channel's inner planes held. The barriers use this stack's line-up, HSE06 edges for the channel, and dielectric-dependent PBE0 edges for the vibrating glass. The channel is two mirrored halves, whose backs are capped with hydrogen and face each other across a gap.", "check_against_measurements": {"summary": "Barriers for holes were compared with 18 photoemission values from three groups, mostly of simple oxides on GaN. A change of insulator within one group's values was 0.63 eV off, against 1.03 eV for predicting no change, but among the metal oxides alone it was hardly better than predicting no change. Barriers for electrons failed the same check (1.6 eV off, no better than no change), and oxynitrides, the interface's own dipole and the other properties are unchecked.", "properties": {"barrier for holes": {"bar": "missed, with an error in a change of 0.63 eV, where 0.5 was allowed and predicting no change gives 1.03", "least_change_taken_as_resolved": "0.65 eV"}}, "failed": {"barrier for electrons": "an error in a change of 1.63 eV, against a bar of 0.50 and 1.60 for predicting no change"}}, "known_limit": "Against 12 measured cases on GaN and SiC, ten of this method's conduction edges were within about 0.8 eV, as often high as low. MgO's was about 3 eV too low, and that of an oxide of Al and Ti 1.5 eV too high. So a change in the barrier for electrons between insulators was no better than predicting none.", "caveats": ["By our own rule, a cell is partly crystallised if its cations' strongest Bragg peak is over half a perfect crystal's. Glassy ones have 0.15 to 0.4 of it, and some lie between.", "The hybrid's gaps of these glasses can miss those of real films by about 2 eV either way. Silica's is 9.9 eV against a measured 8.9 (Afanas'ev and Stesmans, 2000), and MgO's barriers on GaN are 2.3 eV for holes and 0.1 for electrons, against a measured 1.2 and 2.8 (Supardan and colleagues, 2019)."], "quench_ps": 14.1, "partly_crystallised": false, "strongest_bragg_peak_of_the_cations": 0.346, "barriers_ev": {"electrons": -1.165, "holes": 2.353}, "r2scan_gap_at_one_k_point_ev": 1.773, "largest_force_left_ev_angstrom": 0.091, "structure_from_learned_potential": {"lattice_angstrom": [[9.228, 5.328, 0.0], [-9.228, 5.328, 0.0], [0.0, 0.0, 45.051]], "sites_fractional": [["Si", 0.0013, 0.5008, 0.6079], ["Si", 0.1661, 0.8332, 0.6077], ["Si", 0.9996, 0.998, 0.609], ["Si", 0.1717, 0.3371, 0.6098], ["Si", 0.333, 0.667, 0.6077], ["Si", 0.3396, 0.1707, 0.6103], ["Si", 0.5009, 0.5005, 0.6074], ["Si", 0.6694, 0.8326, 0.6085], ["Si", 0.5036, 0.0014, 0.6089], ["Si", 0.6689, 0.3328, 0.6076], ["Si", 0.8339, 0.6662, 0.6076], ["Si", 0.8346, 0.1659, 0.6076], ["C", 0.1675, 0.6671, 0.5938], ["C", 0.3354, 0.001, 0.5954], ["C", 0.1684, 0.1666, 0.5962], ["C", 0.3353, 0.5018, 0.5939], ["C", 0.5022, 0.8334, 0.595], ["C", 0.503, 0.335, 0.5941], ["C", 0.6681, 0.667, 0.5941], ["C", 0.8347, 0.9992, 0.5943], ["C", 0.6683, 0.1668, 0.5938], ["C", 0.8346, 0.5002, 0.5941], ["C", 0.0001, 0.8335, 0.594], ["C", 0.0024, 0.3338, 0.5949], ["Si", 0.1668, 0.6667, 0.5522], ["Si", 0.3338, 0.0005, 0.5531], ["Si", 0.1669, 0.1666, 0.5535], ["Si", 0.3334, 0.5001, 0.5524], ["Si", 0.5004, 0.8334, 0.5527], ["Si", 0.5002, 0.3333, 0.5525], ["Si", 0.6668, 0.6667, 0.5523], ["Si", 0.8336, 0.9997, 0.5525], ["Si", 0.6666, 0.1666, 0.5523], ["Si", 0.8334, 0.5, 0.5523], ["Si", 1.0, 0.8336, 0.5524], ["Si", 0.0006, 0.3334, 0.5528], ["C", 0.1667, 0.5, 0.5386], ["C", 0.3333, 0.8333, 0.5386], ["C", 0.1667, 1.0, 0.5386], ["C", 0.3333, 0.3333, 0.5386], ["C", 0.5, 0.6667, 0.5386], ["C", 0.5, 0.1667, 0.5386], ["C", 0.6667, 0.5, 0.5386], ["C", 0.8333, 0.8333, 0.5386], ["C", 0.6667, 1.0, 0.5386], ["C", 0.8333, 0.3333, 0.5386], ["C", 0.0, 0.6667, 0.5386], ["C", 0.0, 0.1667, 0.5386], ["Si", 0.1667, 0.5, 0.4965], ["Si", 0.3333, 0.8333, 0.4965], ["Si", 0.1667, 1.0, 0.4965], ["Si", 0.3333, 0.3333, 0.4965], ["Si", 0.5, 0.6667, 0.4965], ["Si", 0.5, 0.1667, 0.4965], ["Si", 0.6667, 0.5, 0.4965], ["Si", 0.8333, 0.8333, 0.4965], ["Si", 0.6667, 1.0, 0.4965], ["Si", 0.8333, 0.3333, 0.4965], ["Si", 0.0, 0.6667, 0.4965], ["Si", 0.0, 0.1667, 0.4965], ["C", 0.1667, 0.6667, 0.4825], ["C", 0.3333, 0.0, 0.4825], ["C", 0.1667, 0.1667, 0.4825], ["C", 0.3333, 0.5, 0.4825], ["C", 0.5, 0.8333, 0.4825], ["C", 0.5, 0.3333, 0.4825], ["C", 0.6667, 0.6667, 0.4825], ["C", 0.8333, 0.0, 0.4825], ["C", 0.6667, 0.1667, 0.4825], ["C", 0.8333, 0.5, 0.4825], ["C", 0.0, 0.8333, 0.4825], ["C", 0.0, 0.3333, 0.4825], ["Si", 0.1667, 0.6667, 0.4406], ["Si", 0.3333, 0.0, 0.4406], ["Si", 0.1667, 0.1667, 0.4406], ["Si", 0.3333, 0.5, 0.4406], ["Si", 0.5, 0.8333, 0.4406], ["Si", 0.5, 0.3333, 0.4406], ["Si", 0.6667, 0.6667, 0.4406], ["Si", 0.8333, 0.0, 0.4406], ["Si", 0.6667, 0.1667, 0.4406], ["Si", 0.8333, 0.5, 0.4406], ["Si", 0.0, 0.8333, 0.4406], ["Si", 0.0, 0.3333, 0.4406], ["C", 1.0, 0.5, 0.4268], ["C", 0.1667, 0.8333, 0.4268], ["C", 0.0, 0.0, 0.4268], ["C", 0.1667, 0.3333, 0.4268], ["C", 0.3333, 0.6667, 0.4268], ["C", 0.3333, 0.1667, 0.4268], ["C", 0.5, 0.5, 0.4268], ["C", 0.6667, 0.8333, 0.4268], ["C", 0.5, 1.0, 0.4268], ["C", 0.6667, 0.3333, 0.4268], ["C", 0.8333, 0.6667, 0.4268], ["C", 0.8333, 0.1667, 0.4268], ["Si", 1.0, 0.5, 0.3847], ["Si", 0.1667, 0.8333, 0.3847], ["Si", 0.0, 0.0, 0.3847], ["Si", 0.1667, 0.3333, 0.3847], ["Si", 0.3333, 0.6667, 0.3847], ["Si", 0.3333, 0.1667, 0.3847], ["Si", 0.5, 0.5, 0.3847], ["Si", 0.6667, 0.8333, 0.3847], ["Si", 0.5, 1.0, 0.3847], ["Si", 0.6667, 0.3333, 0.3847], ["Si", 0.8333, 0.6667, 0.3847], ["Si", 0.8333, 0.1667, 0.3847], ["C", 0.1667, 0.6667, 0.3707], ["C", 0.3333, 0.0, 0.3707], ["C", 0.1667, 0.1667, 0.3707], ["C", 0.3333, 0.5, 0.3707], ["C", 0.5, 0.8333, 0.3707], ["C", 0.5, 0.3333, 0.3707], ["C", 0.6667, 0.6667, 0.3707], ["C", 0.8333, 0.0, 0.3707], ["C", 0.6667, 0.1667, 0.3707], ["C", 0.8333, 0.5, 0.3707], ["C", 0.0, 0.8333, 0.3707], ["C", 0.0, 0.3333, 0.3707], ["H", 0.1667, 0.6667, 0.347], ["H", 0.3333, 0.0, 0.347], ["H", 0.1667, 0.1667, 0.347], ["H", 0.3333, 0.5, 0.347], ["H", 0.5, 0.8333, 0.347], ["H", 0.5, 0.3333, 0.347], ["H", 0.6667, 0.6667, 0.347], ["H", 0.8333, 0.0, 0.347], ["H", 0.6667, 0.1667, 0.347], ["H", 0.8333, 0.5, 0.347], ["H", 0.0, 0.8333, 0.347], ["H", 0.0, 0.3333, 0.347], ["Si", 0.9965, 0.5013, 0.0004], ["Si", 0.1661, 0.8334, 0.9985], ["Si", 0.9984, 0.0044, 0.0003], ["Si", 0.1613, 0.3346, 0.0008], ["Si", 0.3312, 0.6647, 0.0002], ["Si", 0.3262, 0.1702, 0.9972], ["Si", 0.4998, 0.503, 0.0014], ["Si", 0.6634, 0.8358, 0.0002], ["Si", 0.4968, 0.9994, 0.9985], ["Si", 0.6633, 0.3348, 0.0014], ["Si", 0.8336, 0.6743, 0.0005], ["Si", 0.8299, 0.1717, 0.9986], ["C", 0.1654, 0.6667, 0.0137], ["C", 0.3309, 0.0034, 0.0119], ["C", 0.1639, 0.1691, 0.0144], ["C", 0.3326, 0.5008, 0.0142], ["C", 0.496, 0.8328, 0.014], ["C", 0.496, 0.334, 0.0135], ["C", 0.6661, 0.6702, 0.0145], ["C", 0.8303, 0.0038, 0.0134], ["C", 0.6629, 0.1675, 0.0138], ["C", 0.8315, 0.5044, 0.014], ["C", 0.0008, 0.8367, 0.0136], ["C", 0.9956, 0.3355, 0.0143], ["Si", 0.1667, 0.6667, 0.0557], ["Si", 0.3329, 0.001, 0.0547], ["Si", 0.1665, 0.1669, 0.0558], ["Si", 0.3334, 0.5003, 0.0561], ["Si", 0.4992, 0.8333, 0.0557], ["Si", 0.4987, 0.3327, 0.0557], ["Si", 0.6668, 0.6674, 0.0562], ["Si", 0.8328, 0.0012, 0.0555], ["Si", 0.666, 0.1664, 0.0556], ["Si", 0.8333, 0.501, 0.056], ["Si", 0.0005, 0.834, 0.0556], ["Si", 0.9988, 0.3333, 0.0559], ["C", 0.1667, 0.5, 0.0697], ["C", 0.3333, 0.8333, 0.0697], ["C", 0.1667, 1.0, 0.0697], ["C", 0.3333, 0.3333, 0.0697], ["C", 0.5, 0.6667, 0.0697], ["C", 0.5, 0.1667, 0.0697], ["C", 0.6667, 0.5, 0.0697], ["C", 0.8333, 0.8333, 0.0697], ["C", 0.6667, 1.0, 0.0697], ["C", 0.8333, 0.3333, 0.0697], ["C", 0.0, 0.6667, 0.0697], ["C", 0.0, 0.1667, 0.0697], ["Si", 0.1667, 0.5, 0.1118], ["Si", 0.3333, 0.8333, 0.1118], ["Si", 0.1667, 1.0, 0.1118], ["Si", 0.3333, 0.3333, 0.1118], ["Si", 0.5, 0.6667, 0.1118], ["Si", 0.5, 0.1667, 0.1118], ["Si", 0.6667, 0.5, 0.1118], ["Si", 0.8333, 0.8333, 0.1118], ["Si", 0.6667, 1.0, 0.1118], ["Si", 0.8333, 0.3333, 0.1118], ["Si", 0.0, 0.6667, 0.1118], ["Si", 0.0, 0.1667, 0.1118], ["C", 0.1667, 0.6667, 0.1258], ["C", 0.3333, 0.0, 0.1258], ["C", 0.1667, 0.1667, 0.1258], ["C", 0.3333, 0.5, 0.1258], ["C", 0.5, 0.8333, 0.1258], ["C", 0.5, 0.3333, 0.1258], ["C", 0.6667, 0.6667, 0.1258], ["C", 0.8333, 0.0, 0.1258], ["C", 0.6667, 0.1667, 0.1258], ["C", 0.8333, 0.5, 0.1258], ["C", 0.0, 0.8333, 0.1258], ["C", 0.0, 0.3333, 0.1258], ["Si", 0.1667, 0.6667, 0.1677], ["Si", 0.3333, 0.0, 0.1677], ["Si", 0.1667, 0.1667, 0.1677], ["Si", 0.3333, 0.5, 0.1677], ["Si", 0.5, 0.8333, 0.1677], ["Si", 0.5, 0.3333, 0.1677], ["Si", 0.6667, 0.6667, 0.1677], ["Si", 0.8333, 0.0, 0.1677], ["Si", 0.6667, 0.1667, 0.1677], ["Si", 0.8333, 0.5, 0.1677], ["Si", 0.0, 0.8333, 0.1677], ["Si", 0.0, 0.3333, 0.1677], ["C", 1.0, 0.5, 0.1815], ["C", 0.1667, 0.8333, 0.1815], ["C", 0.0, 0.0, 0.1815], ["C", 0.1667, 0.3333, 0.1815], ["C", 0.3333, 0.6667, 0.1815], ["C", 0.3333, 0.1667, 0.1815], ["C", 0.5, 0.5, 0.1815], ["C", 0.6667, 0.8333, 0.1815], ["C", 0.5, 1.0, 0.1815], ["C", 0.6667, 0.3333, 0.1815], ["C", 0.8333, 0.6667, 0.1815], ["C", 0.8333, 0.1667, 0.1815], ["Si", 1.0, 0.5, 0.2236], ["Si", 0.1667, 0.8333, 0.2236], ["Si", 0.0, 0.0, 0.2236], ["Si", 0.1667, 0.3333, 0.2236], ["Si", 0.3333, 0.6667, 0.2236], ["Si", 0.3333, 0.1667, 0.2236], ["Si", 0.5, 0.5, 0.2236], ["Si", 0.6667, 0.8333, 0.2236], ["Si", 0.5, 1.0, 0.2236], ["Si", 0.6667, 0.3333, 0.2236], ["Si", 0.8333, 0.6667, 0.2236], ["Si", 0.8333, 0.1667, 0.2236], ["C", 0.1667, 0.6667, 0.2376], ["C", 0.3333, 0.0, 0.2376], ["C", 0.1667, 0.1667, 0.2376], ["C", 0.3333, 0.5, 0.2376], ["C", 0.5, 0.8333, 0.2376], ["C", 0.5, 0.3333, 0.2376], ["C", 0.6667, 0.6667, 0.2376], ["C", 0.8333, 0.0, 0.2376], ["C", 0.6667, 0.1667, 0.2376], ["C", 0.8333, 0.5, 0.2376], ["C", 0.0, 0.8333, 0.2376], ["C", 0.0, 0.3333, 0.2376], ["H", 0.1667, 0.6667, 0.2613], ["H", 0.3333, 0.0, 0.2613], ["H", 0.1667, 0.1667, 0.2613], ["H", 0.3333, 0.5, 0.2613], ["H", 0.5, 0.8333, 0.2613], ["H", 0.5, 0.3333, 0.2613], ["H", 0.6667, 0.6667, 0.2613], ["H", 0.8333, 0.0, 0.2613], ["H", 0.6667, 0.1667, 0.2613], ["H", 0.8333, 0.5, 0.2613], ["H", 0.0, 0.8333, 0.2613], ["H", 0.0, 0.3333, 0.2613], ["Ga", 0.2196, 0.5426, 0.7349], ["O", 0.7514, 0.7168, 0.8574], ["O", 0.3827, 0.0111, 0.7466], ["Ga", 0.9963, 0.3329, 0.6984], ["O", 0.4946, 0.647, 0.6895], ["O", 0.999, 0.6613, 0.6893], ["O", 0.5587, 0.8502, 0.7521], ["O", 0.522, 0.0072, 0.6449], ["O", 0.2481, 0.3303, 0.8285], ["Ga", 0.0658, 0.6923, 0.7798], ["O", 0.4992, 0.9877, 0.963], ["O", 0.3909, 0.1396, 0.8108], ["Ga", 0.5614, 0.282, 0.8315], ["Ga", 0.6975, 0.4895, 0.7684], ["Ga", 0.3337, 0.4807, 0.6709], ["Ga", 0.8992, 0.2693, 0.8331], ["O", 0.0706, 0.1574, 0.9097], ["O", 0.1407, 0.961, 0.6982], ["O", 0.6454, 0.465, 0.8076], ["Ga", 0.899, 0.8624, 0.9383], ["Ga", 0.2545, 0.047, 0.7794], ["In", 0.0943, 0.1021, 0.7205], ["Ga", 0.8348, 0.4971, 0.6722], ["O", 0.0835, 0.5299, 0.7937], ["O", 0.5213, 0.9461, 0.8047], ["O", 0.6724, 0.3522, 0.9649], ["In", 0.4947, 0.837, 0.6765], ["O", 0.3345, 0.4143, 0.9164], ["O", 0.1481, 0.8194, 0.6438], ["O", 0.8264, 0.685, 0.9633], ["O", 0.2562, 0.1421, 0.8685], ["O", 0.2947, 0.8022, 0.8524], ["O", 0.0005, 0.5115, 0.6443], ["Ga", 0.0062, 0.4964, 0.8836], ["O", 0.055, 0.4223, 0.8516], ["O", 0.1878, 0.3567, 0.6452], ["O", 0.5014, 0.5047, 0.644], ["In", 0.2374, 0.5213, 0.8222], ["O", 0.5603, 0.3959, 0.8638], ["Ga", 0.1585, 0.6634, 0.6675], ["O", 0.3722, 0.513, 0.7474], ["O", 0.7264, 0.192, 0.7535], ["O", 0.9794, 0.9756, 0.6458], ["O", 0.3202, 0.6478, 0.9628], ["O", 0.1707, 0.6326, 0.905], ["O", 0.9027, 0.9789, 0.745], ["O", 0.9346, 0.3421, 0.9102], ["Ga", 0.8342, 0.5282, 0.825], ["O", 0.876, 0.5092, 0.7634], ["Ga", 0.6099, 0.9415, 0.9393], ["Ga", 0.207, 0.8564, 0.721], ["Ga", 0.8689, 0.7975, 0.7351], ["O", 0.8931, 0.5604, 0.8645], ["O", 0.6886, 0.0114, 0.691], ["O", 0.8271, 0.1527, 0.6438], ["O", 0.7633, 0.4638, 0.9162], ["O", 0.0068, 0.8472, 0.909], ["Ga", 0.5356, 0.6745, 0.7638], ["O", 0.449, 0.6536, 0.8012], ["O", 0.1549, 0.3413, 0.9653], ["O", 0.9914, 0.5039, 0.9632], ["Ga", 0.8943, 0.849, 0.8248], ["Ga", 0.0843, 0.0109, 0.8877], ["O", 0.4837, 0.764, 0.914], ["O", 0.7515, 0.8738, 0.8045], ["Ga", 0.1611, 0.1343, 0.8317], ["O", 0.1826, 0.5052, 0.6931], ["O", 0.6581, 0.8304, 0.964], ["Ga", 0.6791, 0.7874, 0.8867], ["Ga", 0.8394, 0.0067, 0.6693], ["Ga", 0.8908, 0.1476, 0.9044], ["Ga", 0.4953, 0.3079, 0.6733], ["O", 0.3153, 0.1848, 0.9615], ["O", 0.5514, 0.3403, 0.7471], ["O", 0.6363, 0.6213, 0.9113], ["O", 0.5128, 0.5137, 0.9642], ["O", 0.6955, 0.6539, 0.7532], ["O", 0.0443, 0.3694, 0.7395], ["Ga", 0.7259, 0.5488, 0.8817], ["Ga", 0.3789, 0.9635, 0.829], ["O", 0.5382, 0.1783, 0.6944], ["O", 0.0889, 0.0097, 0.8005], ["O", 0.6629, 0.4876, 0.6872], ["O", 0.9927, 0.1634, 0.691], ["O", 0.361, 0.1867, 0.6456], ["In", 0.7664, 0.0259, 0.7701], ["Ga", 0.9169, 0.3596, 0.7698], ["O", 0.7654, 0.3287, 0.8247], ["O", 0.3236, 0.6688, 0.6445], ["O", 0.9174, 0.217, 0.7951], ["O", 0.5202, 0.1101, 0.8542], ["Ga", 0.0054, 0.8309, 0.6697], ["O", 0.2988, 0.8038, 0.6931], ["Ga", 0.6363, 0.0602, 0.8724], ["O", 0.7955, 0.9332, 0.9136], ["Ga", 0.405, 0.8689, 0.7695], ["O", 0.1618, 0.813, 0.9627], ["O", 0.8326, 0.8088, 0.6933], ["O", 0.0445, 0.805, 0.7479], ["Ga", 0.4363, 0.5919, 0.9356], ["O", 0.5866, 0.866, 0.8623], ["O", 0.3669, 0.5809, 0.8617], ["Ga", 0.3492, 0.7221, 0.8815], ["Ga", 0.6745, 0.5184, 0.9439], ["In", 0.3576, 0.3797, 0.8712], ["O", 0.9352, 0.7084, 0.8083], ["O", 0.9996, 0.0083, 0.9645], ["Ga", 0.2101, 0.2487, 0.9396], ["O", 0.8326, 0.335, 0.6901], ["O", 0.8213, 0.185, 0.9625], ["O", 0.2384, 0.7125, 0.7488], ["O", 0.6778, 0.0928, 0.9121], ["Ga", 0.567, 0.1777, 0.7345], ["Ga", 0.8187, 0.3423, 0.9409], ["Ga", 0.1597, 0.6594, 0.945], ["O", 0.8304, 0.6643, 0.6444], ["Ga", 0.6607, 0.6529, 0.672], ["O", 0.2515, 0.1854, 0.7523], ["Ga", 0.6787, 0.1645, 0.6697], ["Ga", 0.5745, 0.8181, 0.8224], ["O", 0.6775, 0.8288, 0.6455], ["Ga", 0.3942, 0.3569, 0.7356], ["O", 0.8301, 0.1377, 0.8633], ["O", 0.6768, 0.3283, 0.6443], ["O", 0.986, 0.9976, 0.8522], ["O", 0.3539, 0.3374, 0.6957], ["O", 0.2466, 0.8659, 0.7936]]}, "structure_after_r2scan": {"lattice_angstrom": [[9.228, 5.328, 0.0], [-9.228, 5.328, 0.0], [0.0, 0.0, 45.051]], "sites_fractional": [["Si", 0.0012, 0.4986, 0.6077], ["Si", 0.1661, 0.8314, 0.6077], ["Si", 0.9999, 0.9961, 0.609], ["Si", 0.1718, 0.335, 0.6097], ["Si", 0.3329, 0.6653, 0.6075], ["Si", 0.34, 0.1685, 0.6101], ["Si", 0.5011, 0.4983, 0.6073], ["Si", 0.6694, 0.8305, 0.6083], ["Si", 0.5037, 0.9994, 0.6087], ["Si", 0.6691, 0.3306, 0.6074], ["Si", 0.8337, 0.664, 0.6075], ["Si", 0.8351, 0.1642, 0.6075], ["C", 0.1674, 0.6655, 0.5938], ["C", 0.3353, 0.9989, 0.5954], ["C", 0.1685, 0.1648, 0.5963], ["C", 0.3355, 0.5001, 0.594], ["C", 0.5021, 0.8317, 0.595], ["C", 0.5033, 0.3332, 0.5941], ["C", 0.6681, 0.6651, 0.5942], ["C", 0.835, 0.9977, 0.5944], ["C", 0.6686, 0.1651, 0.5939], ["C", 0.8345, 0.4984, 0.5941], ["C", 0.0002, 0.8318, 0.5942], ["C", 0.0026, 0.3321, 0.595], ["Si", 0.1668, 0.6664, 0.5522], ["Si", 0.3337, 0.0, 0.553], ["Si", 0.1669, 0.1662, 0.5534], ["Si", 0.3335, 0.4999, 0.5524], ["Si", 0.5004, 0.833, 0.5527], ["Si", 0.5004, 0.3331, 0.5524], ["Si", 0.6668, 0.6664, 0.5523], ["Si", 0.8337, 0.9995, 0.5525], ["Si", 0.6667, 0.1663, 0.5523], ["Si", 0.8333, 0.4996, 0.5523], ["Si", 0.0, 0.8333, 0.5524], ["Si", 0.0007, 0.3331, 0.5528], ["C", 0.1667, 0.5, 0.5386], ["C", 0.3333, 0.8333, 0.5386], ["C", 0.1667, 1.0, 0.5386], ["C", 0.3333, 0.3333, 0.5386], ["C", 0.5, 0.6667, 0.5386], ["C", 0.5, 0.1667, 0.5386], ["C", 0.6667, 0.5, 0.5386], ["C", 0.8333, 0.8333, 0.5386], ["C", 0.6667, 1.0, 0.5386], ["C", 0.8333, 0.3333, 0.5386], ["C", 0.0, 0.6667, 0.5386], ["C", 0.0, 0.1667, 0.5386], ["Si", 0.1667, 0.5, 0.4965], ["Si", 0.3333, 0.8333, 0.4965], ["Si", 0.1667, 1.0, 0.4965], ["Si", 0.3333, 0.3333, 0.4965], ["Si", 0.5, 0.6667, 0.4965], ["Si", 0.5, 0.1667, 0.4965], ["Si", 0.6667, 0.5, 0.4965], ["Si", 0.8333, 0.8333, 0.4965], ["Si", 0.6667, 1.0, 0.4965], ["Si", 0.8333, 0.3333, 0.4965], ["Si", 0.0, 0.6667, 0.4965], ["Si", 0.0, 0.1667, 0.4965], ["C", 0.1667, 0.6667, 0.4825], ["C", 0.3333, 0.0, 0.4825], ["C", 0.1667, 0.1667, 0.4825], ["C", 0.3333, 0.5, 0.4825], ["C", 0.5, 0.8333, 0.4825], ["C", 0.5, 0.3333, 0.4825], ["C", 0.6667, 0.6667, 0.4825], ["C", 0.8333, 0.0, 0.4825], ["C", 0.6667, 0.1667, 0.4825], ["C", 0.8333, 0.5, 0.4825], ["C", 0.0, 0.8333, 0.4825], ["C", 0.0, 0.3333, 0.4825], ["Si", 0.1667, 0.6667, 0.4406], ["Si", 0.3333, 0.0, 0.4406], ["Si", 0.1667, 0.1667, 0.4406], ["Si", 0.3333, 0.5, 0.4406], ["Si", 0.5, 0.8333, 0.4406], ["Si", 0.5, 0.3333, 0.4406], ["Si", 0.6667, 0.6667, 0.4406], ["Si", 0.8333, 0.0, 0.4406], ["Si", 0.6667, 0.1667, 0.4406], ["Si", 0.8333, 0.5, 0.4406], ["Si", 0.0, 0.8333, 0.4406], ["Si", 0.0, 0.3333, 0.4406], ["C", 1.0, 0.5, 0.4268], ["C", 0.1667, 0.8333, 0.4268], ["C", 0.0, 0.0, 0.4268], ["C", 0.1667, 0.3333, 0.4268], ["C", 0.3333, 0.6667, 0.4268], ["C", 0.3333, 0.1667, 0.4268], ["C", 0.5, 0.5, 0.4268], ["C", 0.6667, 0.8333, 0.4268], ["C", 0.5, 1.0, 0.4268], ["C", 0.6667, 0.3333, 0.4268], ["C", 0.8333, 0.6667, 0.4268], ["C", 0.8333, 0.1667, 0.4268], ["Si", 1.0, 0.5, 0.3847], ["Si", 0.1667, 0.8333, 0.3847], ["Si", 0.0, 0.0, 0.3847], ["Si", 0.1667, 0.3333, 0.3847], ["Si", 0.3333, 0.6667, 0.3847], ["Si", 0.3333, 0.1667, 0.3847], ["Si", 0.5, 0.5, 0.3847], ["Si", 0.6667, 0.8333, 0.3847], ["Si", 0.5, 1.0, 0.3847], ["Si", 0.6667, 0.3333, 0.3847], ["Si", 0.8333, 0.6667, 0.3847], ["Si", 0.8333, 0.1667, 0.3847], ["C", 0.1667, 0.6667, 0.3707], ["C", 0.3333, 0.0, 0.3707], ["C", 0.1667, 0.1667, 0.3707], ["C", 0.3333, 0.5, 0.3707], ["C", 0.5, 0.8333, 0.3707], ["C", 0.5, 0.3333, 0.3707], ["C", 0.6667, 0.6667, 0.3707], ["C", 0.8333, 0.0, 0.3707], ["C", 0.6667, 0.1667, 0.3707], ["C", 0.8333, 0.5, 0.3707], ["C", 0.0, 0.8333, 0.3707], ["C", 0.0, 0.3333, 0.3707], ["H", 0.1667, 0.6667, 0.347], ["H", 0.3333, 0.0, 0.347], ["H", 0.1667, 0.1667, 0.347], ["H", 0.3333, 0.5, 0.347], ["H", 0.5, 0.8333, 0.347], ["H", 0.5, 0.3333, 0.347], ["H", 0.6667, 0.6667, 0.347], ["H", 0.8333, 0.0, 0.347], ["H", 0.6667, 0.1667, 0.347], ["H", 0.8333, 0.5, 0.347], ["H", 0.0, 0.8333, 0.347], ["H", 0.0, 0.3333, 0.347], ["Si", 0.9968, 0.4997, 0.0009], ["Si", 0.166, 0.8319, 0.9989], ["Si", 0.9991, 0.0027, 0.0003], ["Si", 0.1619, 0.333, 0.0006], ["Si", 0.3307, 0.6633, 0.0008], ["Si", 0.3272, 0.1681, 0.9978], ["Si", 0.5004, 0.5018, 0.0013], ["Si", 0.6635, 0.8343, 0.0002], ["Si", 0.4958, 0.9981, 0.9989], ["Si", 0.6631, 0.3334, 0.0014], ["Si", 0.8336, 0.6722, 0.0006], ["Si", 0.8299, 0.1698, 0.999], ["C", 0.1651, 0.6656, 0.0139], ["C", 0.3305, 0.0016, 0.0123], ["C", 0.164, 0.1676, 0.0143], ["C", 0.3327, 0.4993, 0.0141], ["C", 0.4961, 0.8318, 0.014], ["C", 0.4964, 0.333, 0.0135], ["C", 0.6664, 0.6689, 0.0144], ["C", 0.831, 0.0022, 0.0132], ["C", 0.6626, 0.1661, 0.0137], ["C", 0.8316, 0.5028, 0.0139], ["C", 0.0007, 0.8352, 0.0135], ["C", 0.9965, 0.3342, 0.0143], ["Si", 0.1666, 0.6665, 0.0559], ["Si", 0.3327, 0.0006, 0.0549], ["Si", 0.1663, 0.1666, 0.0558], ["Si", 0.3334, 0.4998, 0.0561], ["Si", 0.4992, 0.833, 0.0558], ["Si", 0.4988, 0.3326, 0.0557], ["Si", 0.6668, 0.6672, 0.0561], ["Si", 0.8329, 0.0008, 0.0554], ["Si", 0.6658, 0.1662, 0.0556], ["Si", 0.8333, 0.5007, 0.056], ["Si", 0.0004, 0.8337, 0.0557], ["Si", 0.9991, 0.333, 0.0559], ["C", 0.1667, 0.5, 0.0697], ["C", 0.3333, 0.8333, 0.0697], ["C", 0.1667, 1.0, 0.0697], ["C", 0.3333, 0.3333, 0.0697], ["C", 0.5, 0.6667, 0.0697], ["C", 0.5, 0.1667, 0.0697], ["C", 0.6667, 0.5, 0.0697], ["C", 0.8333, 0.8333, 0.0697], ["C", 0.6667, 1.0, 0.0697], ["C", 0.8333, 0.3333, 0.0697], ["C", 0.0, 0.6667, 0.0697], ["C", 0.0, 0.1667, 0.0697], ["Si", 0.1667, 0.5, 0.1118], ["Si", 0.3333, 0.8333, 0.1118], ["Si", 0.1667, 1.0, 0.1118], ["Si", 0.3333, 0.3333, 0.1118], ["Si", 0.5, 0.6667, 0.1118], ["Si", 0.5, 0.1667, 0.1118], ["Si", 0.6667, 0.5, 0.1118], ["Si", 0.8333, 0.8333, 0.1118], ["Si", 0.6667, 1.0, 0.1118], ["Si", 0.8333, 0.3333, 0.1118], ["Si", 0.0, 0.6667, 0.1118], ["Si", 0.0, 0.1667, 0.1118], ["C", 0.1667, 0.6667, 0.1258], ["C", 0.3333, 0.0, 0.1258], ["C", 0.1667, 0.1667, 0.1258], ["C", 0.3333, 0.5, 0.1258], ["C", 0.5, 0.8333, 0.1258], ["C", 0.5, 0.3333, 0.1258], ["C", 0.6667, 0.6667, 0.1258], ["C", 0.8333, 0.0, 0.1258], ["C", 0.6667, 0.1667, 0.1258], ["C", 0.8333, 0.5, 0.1258], ["C", 0.0, 0.8333, 0.1258], ["C", 0.0, 0.3333, 0.1258], ["Si", 0.1667, 0.6667, 0.1677], ["Si", 0.3333, 0.0, 0.1677], ["Si", 0.1667, 0.1667, 0.1677], ["Si", 0.3333, 0.5, 0.1677], ["Si", 0.5, 0.8333, 0.1677], ["Si", 0.5, 0.3333, 0.1677], ["Si", 0.6667, 0.6667, 0.1677], ["Si", 0.8333, 0.0, 0.1677], ["Si", 0.6667, 0.1667, 0.1677], ["Si", 0.8333, 0.5, 0.1677], ["Si", 0.0, 0.8333, 0.1677], ["Si", 0.0, 0.3333, 0.1677], ["C", 1.0, 0.5, 0.1815], ["C", 0.1667, 0.8333, 0.1815], ["C", 0.0, 0.0, 0.1815], ["C", 0.1667, 0.3333, 0.1815], ["C", 0.3333, 0.6667, 0.1815], ["C", 0.3333, 0.1667, 0.1815], ["C", 0.5, 0.5, 0.1815], ["C", 0.6667, 0.8333, 0.1815], ["C", 0.5, 1.0, 0.1815], ["C", 0.6667, 0.3333, 0.1815], ["C", 0.8333, 0.6667, 0.1815], ["C", 0.8333, 0.1667, 0.1815], ["Si", 1.0, 0.5, 0.2236], ["Si", 0.1667, 0.8333, 0.2236], ["Si", 0.0, 0.0, 0.2236], ["Si", 0.1667, 0.3333, 0.2236], ["Si", 0.3333, 0.6667, 0.2236], ["Si", 0.3333, 0.1667, 0.2236], ["Si", 0.5, 0.5, 0.2236], ["Si", 0.6667, 0.8333, 0.2236], ["Si", 0.5, 1.0, 0.2236], ["Si", 0.6667, 0.3333, 0.2236], ["Si", 0.8333, 0.6667, 0.2236], ["Si", 0.8333, 0.1667, 0.2236], ["C", 0.1667, 0.6667, 0.2376], ["C", 0.3333, 0.0, 0.2376], ["C", 0.1667, 0.1667, 0.2376], ["C", 0.3333, 0.5, 0.2376], ["C", 0.5, 0.8333, 0.2376], ["C", 0.5, 0.3333, 0.2376], ["C", 0.6667, 0.6667, 0.2376], ["C", 0.8333, 0.0, 0.2376], ["C", 0.6667, 0.1667, 0.2376], ["C", 0.8333, 0.5, 0.2376], ["C", 0.0, 0.8333, 0.2376], ["C", 0.0, 0.3333, 0.2376], ["H", 0.1667, 0.6667, 0.2613], ["H", 0.3333, 0.0, 0.2613], ["H", 0.1667, 0.1667, 0.2613], ["H", 0.3333, 0.5, 0.2613], ["H", 0.5, 0.8333, 0.2613], ["H", 0.5, 0.3333, 0.2613], ["H", 0.6667, 0.6667, 0.2613], ["H", 0.8333, 0.0, 0.2613], ["H", 0.6667, 0.1667, 0.2613], ["H", 0.8333, 0.5, 0.2613], ["H", 0.0, 0.8333, 0.2613], ["H", 0.0, 0.3333, 0.2613], ["Ga", 0.2275, 0.5312, 0.7344], ["O", 0.7651, 0.702, 0.8564], ["O", 0.3893, 0.9984, 0.7464], ["Ga", 0.9983, 0.3268, 0.6984], ["O", 0.4946, 0.6404, 0.6893], ["O", 0.9987, 0.6548, 0.6891], ["O", 0.5651, 0.8357, 0.7523], ["O", 0.5226, 0.0038, 0.6449], ["O", 0.2564, 0.3173, 0.8285], ["Ga", 0.0751, 0.6806, 0.7797], ["O", 0.4921, 0.9838, 0.9632], ["O", 0.404, 0.1262, 0.8104], ["Ga", 0.5715, 0.2661, 0.8316], ["Ga", 0.705, 0.4779, 0.7685], ["Ga", 0.3355, 0.4724, 0.6708], ["Ga", 0.9052, 0.2505, 0.8339], ["O", 0.0756, 0.147, 0.9096], ["O", 0.1389, 0.953, 0.6985], ["O", 0.6578, 0.4507, 0.8079], ["Ga", 0.919, 0.8554, 0.9384], ["Ga", 0.266, 0.0379, 0.7793], ["In", 0.0969, 0.0976, 0.7208], ["Ga", 0.8355, 0.4903, 0.6718], ["O", 0.0833, 0.5158, 0.7958], ["O", 0.5286, 0.928, 0.8047], ["O", 0.6725, 0.35, 0.9647], ["In", 0.4948, 0.8302, 0.6754], ["O", 0.3344, 0.4012, 0.9166], ["O", 0.1475, 0.8154, 0.644], ["O", 0.8285, 0.6811, 0.9629], ["O", 0.2639, 0.1308, 0.8683], ["O", 0.3032, 0.7842, 0.8517], ["O", 0.9999, 0.5071, 0.6443], ["Ga", 0.008, 0.4754, 0.8843], ["O", 0.0606, 0.4029, 0.8526], ["O", 0.1876, 0.3525, 0.6453], ["O", 0.5021, 0.5003, 0.6441], ["In", 0.2424, 0.5062, 0.8228], ["O", 0.5661, 0.3769, 0.8638], ["Ga", 0.1586, 0.6596, 0.6669], ["O", 0.3782, 0.4998, 0.7473], ["O", 0.7306, 0.1791, 0.7541], ["O", 0.9783, 0.971, 0.6459], ["O", 0.3158, 0.643, 0.9633], ["O", 0.1693, 0.6183, 0.9056], ["O", 0.9086, 0.9668, 0.7456], ["O", 0.9302, 0.3226, 0.9109], ["Ga", 0.8474, 0.512, 0.8244], ["O", 0.8828, 0.4959, 0.7637], ["Ga", 0.5887, 0.921, 0.9403], ["Ga", 0.211, 0.8527, 0.7205], ["Ga", 0.8754, 0.7866, 0.7347], ["O", 0.8987, 0.5404, 0.8643], ["O", 0.688, 0.0055, 0.6907], ["O", 0.8283, 0.1506, 0.6439], ["O", 0.7753, 0.4608, 0.9169], ["O", 0.0292, 0.8412, 0.9095], ["Ga", 0.5412, 0.6597, 0.7639], ["O", 0.4567, 0.6358, 0.8015], ["O", 0.1584, 0.3378, 0.9649], ["O", 0.9929, 0.501, 0.9634], ["Ga", 0.9012, 0.8317, 0.8249], ["Ga", 0.0927, 0.002, 0.8877], ["O", 0.4747, 0.7472, 0.9153], ["O", 0.7602, 0.8608, 0.8049], ["Ga", 0.1676, 0.1216, 0.8316], ["O", 0.1848, 0.4964, 0.6932], ["O", 0.6557, 0.8273, 0.964], ["Ga", 0.6967, 0.7742, 0.8861], ["Ga", 0.8395, 0.0039, 0.6686], ["Ga", 0.8898, 0.1279, 0.906], ["Ga", 0.498, 0.3016, 0.6729], ["O", 0.3182, 0.1791, 0.9619], ["O", 0.5574, 0.3285, 0.7476], ["O", 0.6407, 0.6045, 0.9088], ["O", 0.5148, 0.5128, 0.9638], ["O", 0.7038, 0.6429, 0.7539], ["O", 0.0501, 0.3591, 0.7398], ["Ga", 0.7321, 0.5305, 0.8812], ["Ga", 0.3868, 0.9475, 0.8287], ["O", 0.5398, 0.172, 0.6946], ["O", 0.1007, 0.9984, 0.8002], ["O", 0.6634, 0.4808, 0.6873], ["O", 0.9908, 0.1551, 0.6917], ["O", 0.3632, 0.1828, 0.6455], ["In", 0.7711, 0.0119, 0.7706], ["Ga", 0.9234, 0.3466, 0.7705], ["O", 0.7728, 0.3108, 0.8251], ["O", 0.3232, 0.6667, 0.6445], ["O", 0.9227, 0.2023, 0.7954], ["O", 0.5275, 0.0912, 0.8543], ["Ga", 0.0034, 0.8245, 0.6695], ["O", 0.2988, 0.7938, 0.6936], ["Ga", 0.6404, 0.0368, 0.8723], ["O", 0.8135, 0.9156, 0.9125], ["Ga", 0.4108, 0.8546, 0.7692], ["O", 0.1599, 0.8101, 0.9629], ["O", 0.8328, 0.7988, 0.6937], ["O", 0.0508, 0.7918, 0.7478], ["Ga", 0.4189, 0.5746, 0.937], ["O", 0.5952, 0.8441, 0.8627], ["O", 0.3686, 0.5635, 0.8624], ["Ga", 0.3481, 0.703, 0.8821], ["Ga", 0.6769, 0.5144, 0.9434], ["In", 0.3656, 0.3661, 0.8718], ["O", 0.9462, 0.6952, 0.8085], ["O", 0.0048, 0.0058, 0.9641], ["Ga", 0.2084, 0.2362, 0.9404], ["O", 0.8344, 0.3294, 0.6904], ["O", 0.8225, 0.183, 0.9629], ["O", 0.2444, 0.6962, 0.7501], ["O", 0.6775, 0.0631, 0.9121], ["Ga", 0.574, 0.1676, 0.7343], ["Ga", 0.8255, 0.3407, 0.9422], ["Ga", 0.1578, 0.6571, 0.9451], ["O", 0.8293, 0.6599, 0.6446], ["Ga", 0.6616, 0.6465, 0.6719], ["O", 0.2587, 0.1728, 0.7518], ["Ga", 0.6794, 0.1594, 0.6694], ["Ga", 0.5818, 0.7998, 0.8226], ["O", 0.6772, 0.8253, 0.6456], ["Ga", 0.4008, 0.3445, 0.7354], ["O", 0.8352, 0.12, 0.8642], ["O", 0.6779, 0.3248, 0.6444], ["O", 0.9944, 0.9828, 0.8519], ["O", 0.3553, 0.3289, 0.6957], ["O", 0.2551, 0.8542, 0.7936]]}, "definitions": "The barrier for holes is the channel's valence edge less the insulator's, and that for electrons is the insulator's conduction edge less the channel's. By our own rule, the glass's valence edge passes over one filled level for every 20 anions, which in oxides usually puts it 0.2 to 0.7 eV under the highest, and with nitrogen can put it further. Its conduction edge passes over up to as many empty levels that are spread over fewer than ten atoms.", "run_times": ["r²SCAN and HSE06 on the channel's crystal (8 atoms): 8 s on 16 vCPUs (Intel Xeon).", "melt, quench and vibrations of the glass with PET-MAD, 6 runs (125 atoms): 2,489 to 2,679 s each on 4 vCPUs (AMD EPYC).", "r²SCAN relaxation of the glass in the DFT code, 6 runs (125 atoms): 216 to 1,384 s each on 16 vCPUs (AMD EPYC, Intel Xeon).", "levels of the glass in the DFT code, once with HSE06 and twice with dielectric-dependent PBE0, 6 runs (125 atoms): 397 to 1,315 s each on 16 vCPUs (AMD EPYC, Intel Xeon).", "melt and quench of the insulator on the channel with PET-MAD, 10 runs (295 atoms): 1,410 to 2,205 s each on 16 vCPUs (AMD EPYC).", "r²SCAN relaxation of the stack in the DFT code, 10 runs (391 atoms): 212 to 518 s each on 16 vCPUs (Intel Xeon)."]}